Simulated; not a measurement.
{"formula": "Ho2O2(CN2)", "space_group": "P-3m1", "property": "lattice thermal conductivity", "of": {"temperature_K": 300}, "method": {"name": "the phonons' Boltzmann equation with three-phonon, four-phonon and isotope scattering, and wave-like tunnelling between branches, on forces from r²SCAN", "program": "Our DFT code, phono3py 4.13 and FourPhonon 1.3, with our own scripts for the force constants", "known_error": "In our test of r²SCAN near 300 K on 44 crystals that are bonded in three dimensions, it lay typically 13% above single crystals' measured values and 50% above polycrystals', and one in ten was off by a factor of 2."}, "notes": ["The crystal is taken as perfectly ordered, and any mixing of its elements on one kind of site, as in a solid solution, would usually lower the conductivity, and greatly if their masses differ widely.", "The conductivity is a mean over directions, for the perfect lattice as it is at 0 K, whether or not that survives to this temperature.", "The force constants were fitted to the forces in 114 randomly displaced supercells, with Born charges found by perturbation theory in our DFT code with r²SCAN.", "The strongest bonds set the cubic forces' share, which says little of a loosely held atom.", "The carriers' medians are weighted by the heat that each mode carries, and that of the free path needn't be the product of the other two. These medians follow whichever modes still carry the heat, so more scattering can raise them.", "Branches are counted from the lowest at each wavevector.", "The phonons' mesh has 1,575 wavevectors, and a listed mode's share of the heat is that of all its equivalent wavevectors together. The modes nearest Γ also stand for the longer waves that the mesh misses, so their shares, and those of the lowest frequencies, depend on the mesh.", "Tunnelling between branches is in the conductivity, and is left out of the shares of the heat and of the medians.", "The 4f levels of Ho, which scatter phonons and hold heat in a real crystal, are left out.", "Wavevectors q are in the reciprocal axes of the conventional cell.", "Our tests of these vibrations against measurement had no crystal with a partly filled 4f shell in the core.", "The remaining notes are on the crystal's structure and ground state.", "Ho is calculated as trivalent, with its 4f electrons held in the core, so their moment and levels are left out. Its PAW file is pslibrary's, regenerated with an added f projector that was set by agreement with VASP.", "The gap in r²SCAN is usually too narrow, but the 4f levels that are left out, above all Pr's and Tb's, can really lie inside a wide gap, and make the real one narrower still."], "values": {"conductivity_W_per_m_K": 9.3, "conductivity_by_axis_W_per_m_K": {"a": 11, "b": 11, "c": 6.1}, "isotopically_pure_conductivity_W_per_m_K": 9.3, "conductivity_in_100_nm_grains_W_per_m_K": 6.5, "conductivity_by_axis_within_one_100_nm_grain_W_per_m_K": {"a": 7.8, "b": 7.8, "c": 3.9}, "frequency_below_which_heat_is_carried_in_100_nm_grains_cm-1": {"50%": 90, "90%": 183}, "percent_of_heat_by_the_lowest_three_branches_in_100_nm_grains": 69, "lattice_thermal_diffusivity_mm2_per_s": 4.2, "isochoric_heat_capacity_MJ_per_m3_K": 2.2, "heat_carriers": {"median_free_path_nm": 31, "median_speed_km_per_s": 2.7, "median_lifetime_ps": 11, "percent_of_heat_capacity_that_carries_half_the_heat": 2.7}, "frequency_below_which_heat_is_carried_cm-1": {"50%": 73, "90%": 165}, "percent_of_heat_by_frequency_cm-1": {"0 to 25": 8, "25 to 50": 24, "50 to 75": 20, "75 to 100": 17, "100 to 125": 12, "125 to 150": 7, "150 to 175": 5, "175 to 200": 2, "200 to 225": 1, "225 to 250": 1, "over 250": 4}, "percent_of_heat_by_branch": {"1": 25, "2": 29, "3": 23, "4": 7, "5": 7, "6": 4, "7 to 21": 6}, "modes_that_carry_the_most_heat": [{"branch": 3, "at": "q = (1/15, 0, 0)", "equivalent_wavevectors": 6, "frequency_cm-1": 38, "speed_km_per_s": 5.3, "lifetime_ps": 40, "percent_of_heat": 3.9}, {"branch": 1, "at": "q = (1/15, 0, 0)", "equivalent_wavevectors": 6, "frequency_cm-1": 10, "speed_km_per_s": 2.1, "lifetime_ps": 220, "percent_of_heat": 3.3}, {"branch": 2, "at": "q = (0, 1/15, 1/7)", "equivalent_wavevectors": 6, "frequency_cm-1": 28, "speed_km_per_s": 3.2, "lifetime_ps": 74, "percent_of_heat": 2.1}, {"branch": 2, "at": "q = (1/15, 0, 1/7)", "equivalent_wavevectors": 6, "frequency_cm-1": 29, "speed_km_per_s": 3.2, "lifetime_ps": 67, "percent_of_heat": 2.0}, {"branch": 2, "at": "q = (1/15, 1/15, 1/7)", "equivalent_wavevectors": 12, "frequency_cm-1": 36, "speed_km_per_s": 3.4, "lifetime_ps": 28, "percent_of_heat": 1.6}, {"branch": 3, "at": "q = (0, 1/15, 1/7)", "equivalent_wavevectors": 6, "frequency_cm-1": 44, "speed_km_per_s": 4.5, "lifetime_ps": 23, "percent_of_heat": 1.4}, {"branch": 3, "at": "q = (1/15, 1/15, 1/7)", "equivalent_wavevectors": 12, "frequency_cm-1": 66, "speed_km_per_s": 4.7, "lifetime_ps": 13, "percent_of_heat": 1.4}, {"branch": 3, "at": "q = (1/15, 0, 1/7)", "equivalent_wavevectors": 6, "frequency_cm-1": 44, "speed_km_per_s": 4.6, "lifetime_ps": 21, "percent_of_heat": 1.3}], "heat_capacity_weighted_anharmonic_linewidth_percent_of_frequency": 1.8, "cubic_forces_at_classical_thermal_displacements_percent_of_harmonic": 16, "four_phonon_percent_of_heat_carrying_phonons_scattering": 12, "tunnelling_percent_of_conductivity": 2}, "structure": {"cell": {"a": 3.679, "c": 8.131}, "sites": [["Ho", "2d", "1/3", "2/3", 0.3233], ["C", "1a", 0, 0, 0], ["O", "2d", "1/3", "2/3", 0.6026], ["N", "2c", 0, 0, 0.1509]], "relaxed_in": "r²SCAN", "starting_structure": "a calculated one from the Materials Project"}, "ground_state": {"method": "r²SCAN", "program": "our DFT code", "energy_above_hull_meV_per_atom": 0, "magnetic_order_without_4f_moments": "none"}, "notes_on_the_results": {"notes": ["The conductivity would be 17% higher without four-phonon scattering, and 2% lower in the relaxation-time approximation.", "Our own correction for the longest sound waves, which phono3py's mesh samples poorly, gives 8% of the conductivity.", "The grains' walls are taken to scatter every phonon. The conductivity in grains includes 0.22 W/(m K) of tunnelling, which was calculated again with the walls' scattering added to the modes' widths. The values by axis within one grain include tunnelling.", "By the fitted force constants, the lowest optical mode at Γ is 97 cm⁻¹, moving the atoms mostly perpendicular to c, with 91% of its kinetic energy on Ho; and the lowest mode of the waves that double the cell, at A, is 18 cm⁻¹, moving the atoms mostly perpendicular to c, with 84% of its kinetic energy on Ho. Under 40 cm⁻¹ the fit can be off by tens of cm⁻¹, and can hide a weak instability. A mode can be low because its atoms are heavy, so these shares needn't show which atom is held most loosely.", "A separate calculation of its harmonic spectrum, by frozen waves, found no imaginary mode at its own wavevectors.", "The remaining notes are on the crystal's structure and ground state.", "An estimate puts this formula's other structure higher. It rests on a stored DFT result in VASP's r²SCAN, shifted by a fit to the scale of our DFT code's r²SCAN. Only the shift depends on a structure that a learned potential relaxed."]}, "run_times": {"this_property": ["Drawing of randomly displaced supercells: 1 s on 4 vCPUs (AMD EPYC).", "Our DFT code, r²SCAN single point, 118 runs: from 6 s (21 atoms, 2×2×2 k-mesh) to 21 s (35 atoms, 16 k-points) on 4 vCPUs (AMD EPYC), summing to 26 min.", "Our DFT code, r²SCAN DFPT permittivity and Born charges with their ground state (7 atoms, 108 k-points, 144-point k-mesh for the field's response in a reduced basis, 400-point k-mesh for the sum of the electric susceptibility): 69 s on 4 vCPUs (AMD EPYC).", "phono3py and FourPhonon, phonon Boltzmann transport with three-phonon scattering and randomly sampled four-phonon processes, after a fit of force constants to given forces (7 atoms, 1,575 three-phonon q-points): 3.4 min on 16 vCPUs (Intel Xeon).", "Together these used 2.7 vCPU-hours."]}}